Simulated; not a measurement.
{"formula": "FeVCl6", "space_group": "C2/c", "property": "Bader charges", "method": {"name": "r²SCAN+U+rVV10 (U = 2.5 eV on Fe and 1 eV on V), with Bader's analysis of the density", "program": "our DFT code", "known_error": "In our tests on over 100 crystals, our DFT code's and VASP's mean charges of an element differed by 0.01 e in the median, and by about 0.3 e at most, in perchlorates, where our DFT code's match a calculation with all the electrons."}, "notes": ["A Bader charge is not an oxidation state: in a salt it's usually smaller, and in an alloy it also counts how the atoms share the space.", "Our own script averages the atoms' charges, and gives any maximum of the density on a bond between two like atoms of a non-metal or metalloid to those atoms.", "The remaining notes are on the crystal's structure and ground state.", "The crystal's structure is within 0.1 Å of space group P-31c.", "In our tests on five chlorides and bromides, the gap in r²SCAN with a U was up to 1.5 eV too narrow.", "r²SCAN+U+rVV10 can choose the wrong magnetic order, or give one to a crystal that really has none.", "With a U, an order of the d orbitals can distort a crystal far more than it really does."], "values": {"mean_charges_e": {"Fe": 1.68, "V": 1.78, "Cl": -0.58}, "mean_basin_volumes_Å3": {"Fe": 9.1, "V": 9.2, "Cl": 27.8}}, "structure": {"cell": {"a": 6.077, "b": 10.506, "c": 11.591, "beta": 90.44}, "sites": [["Fe", "4e", 0, 0.0012, 0.25], ["V", "4e", 0, 0.3351, 0.25], ["Cl", "8f", 0.1413, 0.1677, 0.3689], ["Cl", "8f", 0.1772, 0.4889, 0.3675], ["Cl", "8f", 0.1782, 0.1561, 0.8669]], "relaxed_in": "r²SCAN+U+rVV10 (U = 2.5 eV on Fe and 1 eV on V)", "starting_structure": "a calculated one, made by putting other elements into a structure from the Materials Project or the Crystallography Open Database and relaxing it with the learned potential PET-OMat"}, "ground_state": {"method": "r²SCAN+U+rVV10", "program": "our DFT code", "energy_above_hull_meV_per_atom": 0, "magnetic_order": "antiferromagnetic"}, "notes_on_the_results": {"notes": ["The remaining notes are on the crystal's structure and ground state.", "The crystal's relaxation began in space group P-31c with 16 atoms in the primitive cell, and didn't keep that symmetry."]}, "run_times": {"this_property": ["Our DFT code, r²SCAN+U+rVV10 single point with Bader charges (16 atoms, 108 k-points, spin-polarised): 83 s on 16 vCPUs (Intel Xeon)."]}}